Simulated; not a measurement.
{"formula": "GdC6N9", "space_group": "Cmcm", "property": "magnetic ground state among collinear orders", "method": {"name": "r²SCAN", "program": "dft", "known_error": "On compounds whose moments are Gd's in our tests, it told rightly whether a magnet has a net moment or is an antiferromagnet in 74 of 88, and gave a net moment to 14 of the 68 antiferromagnets. Its competing phases and elements may have used any of our builds. Put on one zero, their energies agreed within 0.13 meV per atom in nine of ten, but about one magnetic run in fifty ended in another state."}, "notes": ["The moments are spins alone, and a site's is that within a sphere whose radius is about 0.4 of its atom's shortest bond.", "The gap in r²SCAN is typically 20 to 30% too narrow, by our tests."], "caution": "Some of these results are doubtful; see the notes after them.", "values": {"magnetic_order": "ferromagnetic", "kind_of_order_is_decided_in_this_method": false, "net_moment_μB_per_formula_unit": 7.0, "magnetisation_T": 0.36, "site_moments_μB": {"Gd": 6.91}, "list_of_orders": [{"order": "parallel spins", "energy_meV_per_magnetic_atom": 0}, {"order": "spins opposed in half of the Gd–Gd pairs at 6.47 Å, none at 6.92 Å and half at 7.10 Å", "energy_meV_per_magnetic_atom": 0.0}, {"order": "spins opposed in half of the Gd–Gd pairs at 6.47 Å, half at 6.92 Å and all at 7.10 Å", "energy_meV_per_magnetic_atom": 0.0}, {"order": "spins opposed in half of the Gd–Gd pairs at 6.47 Å, half at 6.92 Å and none at 7.10 Å", "energy_meV_per_magnetic_atom": 0.0}, {"order": "spins opposed in all of the Gd–Gd pairs at 6.47 Å, none at 6.92 Å and all at 7.10 Å", "energy_meV_per_magnetic_atom": 0.1}]}, "structure": {"cell": {"a": 7.714, "b": 11.497, "c": 10.264}, "sites": [["Gd", "4c", 0, 0.2137, 0.25], ["C", "8g", 0.1452, 0.9123, 0.25], ["C", "16h", 0.1462, 0.3562, 0.5527], ["N", "4c", 0, 0.9692, 0.25], ["N", "8f", 0, 0.3455, 0.0082], ["N", "8g", 0.2199, 0.3668, 0.25], ["N", "16h", 0.2162, 0.1378, 0.0991]], "relaxed_in": "r²SCAN", "starting_structure": "a calculated one from the Materials Project"}, "ground_state": {"method": "r²SCAN", "program": "dft", "energy_above_hull_meV_per_atom": 288}, "notes_on_the_results": {"notes": ["By their coarse meshes of k-points, the list's energies can be several meV off.", "The lowest orders that were compared lie within 1 meV per magnetic atom of each other, so in this method the crystal would order only below about 10 K, if at all, unless other pairs of spins couple more strongly.", "The magnetic order is undecided, since the lowest states are too close to rank with confidence. One of them has opposed spins and no net moment, and the values are for another.", "This is the lowest state found from nine collinear starts. The list's distances and energies, per Gd, are from rougher runs with fewer k-points, on the structure relaxed from parallel spins. The gap depends on the order: in r²SCAN and on the same k-points, another state, with opposed spins and no net moment, has a gap that is 0.05 eV wider. The list leaves out further states, from 0.0 up."]}}